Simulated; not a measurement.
{"formula": "V14FeRu", "space_group": "P4/mmm", "property": "magnetic ground state among collinear orders", "method": {"name": "r²SCAN", "program": "dft", "known_error": "On metals of V to Ni other than oxides and halides in our tests, it told rightly whether a magnet has a net moment or is an antiferromagnet in 82 of 96, made strong magnets' net moments 14% too large on average, and gave moments to 13 of 22 that have no magnetic order. Its competing phases and elements may have used any of our builds. Put on one zero, their energies agreed within 0.13 meV per atom in nine of ten, but about one magnetic run in fifty ended in another state."}, "notes": ["The moments are spins alone, and a site's is that within a sphere whose radius is about 0.4 of its atom's shortest bond.", "A label such as V1 counts that element's sites, in the structure's order.", "Moments that are too large can reverse the polarisation's sign, as they do in iron.", "r²SCAN puts the magnetic metals Cr, Fe and Co too low in energy beside many of their compounds, so one that has been made can seem unstable, most of all where that element is among its competing phases.", "In our tests r²SCAN made most magnetic metals' net moments too large, a few by over half. A weak moment can be several times too large, and even a large one may not be real."], "caution": "Some of these results are doubtful; see the notes after them.", "values": {"magnetic_order": "ferrimagnetic", "kind_of_order_is_decided_in_this_method": true, "net_moment_μB_per_formula_unit": 0.5, "magnetisation_T": 0.028, "site_moments_μB": {"V1": 0.35, "V2": 0.13, "V3": 0.56, "V4": -0.2, "V5": -0.24, "Fe": 1.44, "Ru": 0.09}, "spin_polarisation_at_fermi_level_percent": -7, "list_of_orders": [{"order": "parallel spins on V3 and Fe", "energy_meV_per_magnetic_atom": 0}, {"order": "no moments", "energy_meV_per_magnetic_atom": 17.1}]}, "structure": {"cell": {"a": 5.909, "c": 5.965}, "sites": [["V", "1a", 0, 0, 0], ["V", "1c", 0.5, 0.5, 0], ["V", "2e", 0, 0.5, 0.5], ["V", "2f", 0, 0.5, 0], ["V", "8r", 0.2483, 0.2483, 0.2526], ["Fe", "1b", 0, 0, 0.5], ["Ru", "1d", 0.5, 0.5, 0.5]], "relaxed_in": "r²SCAN", "starting_structure": "a calculated one from the Alexandria database"}, "ground_state": {"method": "r²SCAN", "program": "dft", "energy_above_hull_meV_per_atom": 14}, "notes_on_the_results": {"notes": ["By their coarse meshes of k-points, the list's energies can be several meV off.", "The polarisation is averaged over about 0.1 eV, and is negative since it favours the minority spin.", "The sites' moments are largely cancelled by an opposed spin that is spread over the other atoms and between them.", "This is the lowest state found from 22 collinear starts. The list's distances and energies, per magnetic atom, are from rougher runs with fewer k-points, on the structure relaxed from parallel spins. With the two compared states relaxed and with the full k-points, the best other state whose large spins aren't parallel lies 11.0 meV per magnetic atom higher. The atoms that count as magnetic here are 1/7 of the V and all of the Fe."]}}